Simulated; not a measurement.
{"formula": "Mg2Ga6Sn", "space_group": "Imm2", "property": "orbital make-up of the electronic states", "method": {"name": "r²SCAN, with Löwdin's projections of the states", "program": "our DFT code", "known_error": "In our tests on 61 crystals, our DFT code and VASP agreed within 0.05 eV on a centre and 1 point on a share nine times in ten, but another choice of orbitals often changes a share by 10 to 60% of itself, and typically moves a centre by 0.1 eV, or by 0.3 for an early metal's d and 0.7 for a metal's p."}, "notes": ["Our DFT code projects the states on free atoms' orbitals, made orthogonal by Löwdin's method, and our own script averages over energy, so counts and shares are approximate.", "A shell's centre is the mean energy of the middle 80% of its filled states, over all its element's atoms, and its marks are the means around their 10% and 90% points. Its count includes its share of the bonds, so a formally empty shell has one too.", "Energies are from the Fermi level, and states are counted down to −17 eV. A shell may have gaps between its marks, so its centre is a mean and needn't be a level. Weight in a distant band can pull a mark far out, and the centre too.", "Densities of states are of both spins, and are converged to about 5%, except beside narrow peaks and in dips. Those at the Fermi level are averaged over about 0.1 eV, so beside a steep edge they take in its tail.", "The rest of the states lies in shells that aren't named, such as most elements' outer s, or in no orbital, as between the atoms. Most metals' empty p shells aren't projected on, so their neighbours' counts and shares take in part of that weight.", "These states are calculated without spin–orbit coupling, which would split Sn 5p.", "The remaining notes are on the crystal's structure and ground state.", "r²SCAN puts grey tin, the reference for Sn, about 0.1 eV per atom too far below white tin, the metal (against the real difference in Mehl et al., arXiv:2010.07168). So a metal's formation energy can be about 0.1 eV too high for each Sn atom, as our fit to measured intermetallics also finds, with a wide scatter. That changes its energy above the hull only where elemental Sn is a competing phase."], "values": {"filled_shells": {"Ga 4s": {"electrons_per_atom": 1.2, "centre_eV": -6.44, "lower_mark_eV": -9.8, "upper_mark_eV": -2.0}, "Ga 4p": {"electrons_per_atom": 2.4, "centre_eV": -3.48, "lower_mark_eV": -8.2, "upper_mark_eV": -0.6}, "Sn 5s": {"electrons_per_atom": 1.5, "centre_eV": -6.25, "lower_mark_eV": -10.2, "upper_mark_eV": -1.4}, "Sn 5p": {"electrons_per_atom": 2.1, "centre_eV": -3.35, "lower_mark_eV": -8.7, "upper_mark_eV": -0.6}}, "states_at_the_fermi_level_per_eV_per_atom": 0.32, "mean_states_per_eV_per_atom_in_ranges_from_the_fermi_level": {"−1.5 to 0 eV": 0.38, "−0.3 to 0 eV": 0.34, "0 to 0.3 eV": 0.32, "0 to 1.5 eV": 0.33}, "shares_at_the_fermi_level_percent": {"Ga 4p": 63, "Ga 4s": 13, "Sn 5p": 12, "Sn 5s": 4, "the rest": 7}, "states_at_the_fermi_level_per_eV_per_atom_of_its_element": {"Ga 4s": 0.062, "Ga 4p": 0.31, "Sn 5s": 0.11, "Sn 5p": 0.36}}, "structure": {"cell": {"a": 4.042, "b": 6.922, "c": 12.857}, "sites": [["Mg", "2a", 0, 0, 0], ["Mg", "2a", 0, 0, 0.2456], ["Ga", "4d", 0, 0.1882, 0.4344], ["Ga", "4d", 0, 0.1926, 0.8133], ["Ga", "4d", 0, 0.3091, 0.6212], ["Sn", "2b", 0, 0.5, 0.161]], "relaxed_in": "r²SCAN", "starting_structure": "a calculated one from the Alexandria database"}, "ground_state": {"method": "r²SCAN", "program": "our DFT code", "energy_above_hull_meV_per_atom": 82, "magnetic_order": "none"}, "notes_on_the_results": {"notes": ["Within 1.5 eV of the Fermi level the density of states, per eV and atom and averaged over about 0.1 eV, is highest (0.43) at −0.70 eV. Within 1.5 eV of the Fermi level it is lowest (0.31) at +0.20 eV."]}, "run_times": {"this_property": ["Our DFT code, r²SCAN single point with density of states (9 atoms, 9×9×9 k-mesh, 17×17×17 k-mesh for the density of states): 71 s on 16 vCPUs (AMD EPYC)."]}}